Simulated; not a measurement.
{"formula": "TaO(PO4)", "space_group": "Pnma", "property": "lattice thermal conductivity", "of": {"temperature_K": 300}, "method": {"name": "harmonic phonons by finite displacements in r²SCAN", "program": "Our DFT code for the forces and phonopy 4.13 for the interpolation, with our own scripts for the force constants and sums", "known_error": "In our tests of r²SCAN, 11 of 136 crystals with a measured structure had an imaginary mode, and in 7 crystals whose lowest mode was at 20i to 73i cm⁻¹, VASP's lay within 9 cm⁻¹ of it."}, "notes": ["Wavevectors q are in the reciprocal axes of the conventional cell.", "The values leave out spin–orbit coupling.", "The remaining notes are on the crystal's structure and ground state.", "In a wide-gap oxide of Ti, V, Nb, Ta, Mo or W, the gap in r²SCAN is typically 0 to 15% below the measured edge of absorption, by our tests."], "caution": "Some of these results are doubtful; see the notes after them.", "structure": {"cell": {"a": 11.329, "b": 5.366, "c": 6.721}, "sites": [["Ta", "4c", 0.0625, 0.25, 0.1684], ["P", "4c", 0.346, 0.25, 0.9724], ["O", "4a", 0, 0, 0], ["O", "4c", 0.215, 0.25, 0.0295], ["O", "4c", 0.4186, 0.25, 0.1647], ["O", "8d", 0.1278, 0.5155, 0.3533]], "relaxed_in": "r²SCAN", "starting_structure": "a calculated one from the Materials Project"}, "values": {"conductivity_W_per_m_K": null}, "ground_state": {"method": "r²SCAN", "program": "our DFT code", "energy_above_hull_meV_per_atom": 0, "magnetic_order": "none"}, "notes_on_the_results": {"notes": ["No conductivity was calculated, since the Boltzmann equation needs every phonon to be real.", "There are imaginary modes at 4 of the 8 wavevectors that were calculated. The lowest calculated mode is 52i cm⁻¹ at q = (1/2, 0, 1/2). It has 98% of its kinetic energy on O. O moves furthest. So the crystal would distort at 0 K, unless zero-point motion prevents it. Heat can make such a structure stable, which harmonic phonons can't show.", "The remaining notes are on the crystal's structure and ground state.", "The crystal's relaxation began in space group P2_1/m with 28 atoms in the primitive cell, and ended within 0.03 Å of the higher symmetry of space group Pnma."]}, "run_times": {"this_property": ["Our DFT code, r²SCAN single point (28 atoms, 32 k-points): 22 s on 4 vCPUs (AMD EPYC).", "Our DFT code, r²SCAN single point, 114 runs: from 10 s (28 atoms, 32 k-points) to 44 s (56 atoms, 16 k-points) on 16 vCPUs (AMD EPYC), summing to 39 min.", "Our DFT code, r²SCAN DFPT permittivity and Born charges with their ground state (28 atoms, 24 k-points, 192-point k-mesh for the field's response in a reduced basis): 5.1 min on 16 vCPUs (AMD EPYC).", "phonopy, phonon spectrum and thermal properties from given force constants (28 atoms): 17 s on 4 vCPUs (Intel Xeon).", "phonopy, phonon density of states from given force constants (28 atoms): 3 s on 4 vCPUs (Intel Xeon).", "Together these used 12 vCPU-hours."]}}